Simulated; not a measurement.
{"formula": "Pt9Zn2Ga", "space_group": "P4/mmm", "property": "optical response and colour of a metal", "method": {"name": "r²SCAN", "program": "dft", "known_error": "In our tests on 21 metals, its reflectance near 633 nm missed the measured one by 4 percentage points in the median, but by 19 to 28 in copper, TiN and AuAl₂, and in an earlier test by 38 in VN."}, "notes": ["The spectrum is that of independent particles, without local fields or spin–orbit coupling. The free electrons' damping isn't calculated, but taken as 0.1 eV. The transitions between bands are smeared by 0.1 eV, and their lifetimes, which would smooth peaks and dips, are left out.", "A reflectance is a flat surface's at normal incidence, and the colour is that of its mirror reflection in daylight. They and ε are means over polarisations. The film is free-standing and has that mean ε, and the sunlight is AM1.5G. The sphere is far smaller than the wavelength, and a value for a range is a mean over photon energy. The dip is the lowest clear local minimum from 390 to 750 nm, and its place is only rough.", "The lowest plasmon is taken as the first energy at which ε₁ rises through zero with an ε₂ under 2, or under 5 if that zero is sharp."], "structure": {"cell": {"a": 3.9, "c": 11.699}, "sites": [["Pt", "1a", 0, 0, 0], ["Pt", "2e", 0, 0.5, 0.5], ["Pt", "2g", 0, 0, 0.3335], ["Pt", "4i", 0, 0.5, 0.1669], ["Zn", "2h", 0.5, 0.5, 0.3346], ["Ga", "1c", 0.5, 0.5, 0]], "relaxed_in": "r²SCAN", "starting_structure": "a calculated one from the Alexandria database"}, "values": {"unscreened_plasma_energy_of_free_electrons_eV": 5.38, "least_unscreened_plasma_energy_over_polarisations_eV": 4.81, "polarisation_of_plasmon_and_onset": "across c", "lowest_plasmon_eV": null, "interband_onset_eV": null, "reflectance_percent": {"450 nm": 63, "550 nm": 66, "633 nm": 57, "650 nm": 56}, "permittivity_at_633_nm": {"ε1": 5.3, "ε2": 29}, "dip_in_reflectance": {"wavelength_nm": 660, "reflectance_percent": 56}, "interband_ε2": {"0.5 eV": 53, "0.75 eV": 35, "1 eV": 33, "1.25 eV": 29, "1.5 eV": 27, "2 eV": 31, "3 eV": 14, "5 eV": 5.7}, "colour_CIELAB": {"L*": 84, "a*": -6, "b*": 1, "C*": 6}, "sunlight_absorbed_by_an_opaque_piece_percent": 35, "daylight_through_a_10_nm_film_percent": 12, "width_of_hyperbolic_range_eV": 0.0, "absorption_of_a_small_sphere_in_water_um2_per_um3": {"400 to 700 nm": 12, "700 to 1350 nm": 4.7}, "mean_interband_ε2_from_800_to_2500_nm": 33}, "ground_state": {"method": "r²SCAN", "program": "dft", "energy_above_hull_meV_per_atom": 11, "magnetic_order": "none"}, "notes_on_the_results": {"notes": ["The free electrons' plasma energy is 5.38 eV (5.6 across c and 4.8 along c). The plasmon is given for light polarised across c, where the crystal conducts best. That polarisation's ε₁ first rises through zero at 1.48 eV, but with an ε₂ of 28 that is too damped to count as a plasmon. That polarisation has no plasmon up to 24 eV.", "Up to 8 eV, the mean ε₂ of the transitions between bands has a local peak of 36 at 2.2 eV. For light polarised across c, the ε₂ of the transitions between bands is already over 1 at 0.3 eV, the lowest energy that is looked at, so no onset is given.", "Between 0.5 and 5 eV, a small sphere of it in water absorbs with its most prominent peak at 4.71 eV, where its cross-section for each volume is 84 μm² per μm³ and ε is −2.4 + 5.8i. The sphere's plasmon needs ε₁ near −3.5 and a small ε₂.", "From 7.36 eV to 7.63 eV, ε₁ is negative for one polarisation and positive for another, and that is the widest of several such stretches. But to count as hyperbolic it has to be larger in size than ε₂ in both, and no such range is 0.05 eV wide. Within that stretch it comes nearest at 7.56 eV, where ε is 0.16 + 5.4i across c and −0.04 + 5.4i along c."]}, "run_times": {"this_property": ["r²SCAN single point with independent-particle optics (12 atoms, 324 k-points, 162-point k-mesh for the optics, 202 bands, k·p interpolation between the k-points): 3.8 min on 4 vCPUs (Intel Xeon)."]}}